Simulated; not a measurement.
{"formula": "C5H4NBr3", "space_group": "C2/m", "property": "Bader charges", "method": {"name": "r²SCAN+rVV10, with Bader's analysis of the density", "program": "our DFT code", "known_error": "In our tests on over 100 crystals, our DFT code's and VASP's mean charges of an element differed by 0.01 e in the median, and by about 0.3 e at most, in perchlorates, where our DFT code's match a calculation with all the electrons."}, "notes": ["Sites are numbered by element in the order of the structure's list, and are given only where an element's atoms differ by 0.05 e or more.", "A Bader charge is not an oxidation state: in a salt it's usually smaller, and in an alloy it also counts how the atoms share the space.", "Our own script averages the atoms' charges, and gives any maximum of the density on a bond between two like atoms of a non-metal or metalloid to those atoms.", "The remaining notes are on the crystal's structure and ground state.", "In a crystal of molecules, the gap in r²SCAN+rVV10 was typically 35 to 45% narrower than by G₀W₀ in our tests."], "values": {"mean_charges_e": {"C": 0.23, "H": 0.24, "N": -1.36, "Br": -0.24}, "charges_of_unlike_sites_e": {"C1": -0.02, "C2": 0.07, "C3": 0.59, "C4": -0.04, "C5": 0.53, "H1": 0.1, "H2": 0.15, "H3": 0.51, "H4": 0.19, "Br1": -0.01, "Br2": 0.0, "Br3": -0.72}, "mean_basin_volumes_Å3": {"C": 9.8, "H": 5.4, "N": 14.2, "Br": 38.1}}, "structure": {"cell": {"a": 11.557, "b": 6.755, "c": 10.412, "beta": 93.87}, "sites": [["C", "4i", 0.0902, 0, 0.258], ["C", "4i", 0.1416, 0, 0.1419], ["C", "4i", 0.1587, 0, 0.3721], ["C", "4i", 0.2621, 0, 0.1434], ["C", "4i", 0.3285, 0, 0.2585], ["H", "4i", 0.0905, 0, 0.051], ["H", "4i", 0.1255, 0, 0.4667], ["H", "4i", 0.3213, 0, 0.4576], ["H", "4i", 0.4227, 0, 0.2678], ["N", "4i", 0.2737, 0, 0.3679], ["Br", "4i", 0.0722, 0, 0.7352], ["Br", "4i", 0.3335, 0, 0.9863], ["Br", "4i", 0.3606, 0, 0.6612]], "relaxed_in": "r²SCAN+rVV10", "starting_structure": "a measured one from the Crystallography Open Database"}, "ground_state": {"method": "r²SCAN+rVV10", "program": "our DFT code", "energy_above_hull_meV_per_atom": 248, "magnetic_order": "none"}, "run_times": {"this_property": ["Our DFT code, r²SCAN+rVV10 single point with Bader charges (26 atoms, 96 k-points): 15 s on 16 vCPUs (Intel Xeon)."]}}